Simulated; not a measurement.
{"formula": "Rb4Fe2S5", "space_group": "P-1", "property": "magnetic ordering temperature, exchange couplings and magnons", "method": {"name": "r²SCAN linear response, with a classical Monte Carlo", "program": "The DFT code and UppASD 6.0.2", "known_error": "On insulators it came within a fifth of the measured ordering temperature for 10 of 16 in our first test, but within a quarter for only 3 of 11 in a second, where it gave 0.5 to 5 times the measured one."}, "notes": ["The spins are turned slightly, with all the electrons free to relax, and the energy is mapped on E = −Σ J e·e over pairs of unit vectors, so a positive J favours parallel spins.", "The response is on a k-mesh of 32 points, with 232 empty bands and a smearing of 0.05 eV.", "The Curie–Weiss temperature is much rougher than an ordering temperature, and can have the wrong sign where couplings compete.", "A coupling's neighbours are the number of such pairs that an atom of its first site has, on average.", "With the same couplings, quantum spins S would have mean-field and Curie–Weiss temperatures (S + 1)/S times as large as these classical ones.", "For Cr, Mn, Fe and Ni, r²SCAN's couplings are about 1.1 to 1.7 times too strong (judging by Alaei et al., arXiv:2504.15764). Classical spins order too low, which partly hides that in the temperature.", "An element's sites are numbered as they come in the structure.", "The remaining notes are on the crystal's structure and ground state.", "Without a U, the gap in r²SCAN+rVV10 of a compound with moments on an open d shell can be several times too narrow.", "r²SCAN+rVV10 can choose the wrong magnetic order, or give one to a crystal that really has none."], "structure": {"cell": {"a": 7.27, "b": 8.558, "c": 10.34, "alpha": 77.73, "beta": 85.51, "gamma": 81}, "sites": [["Rb", "2i", 0.0492, 0.1101, 0.2538], ["Rb", "2i", 0.2188, 0.575, 0.3713], ["Rb", "2i", 0.4033, 0.7902, 0.9898], ["Rb", "2i", 0.4161, 0.8342, 0.5838], ["Fe", "2i", 0.0915, 0.4188, 0.9043], ["Fe", "2i", 0.2689, 0.2341, 0.7174], ["S", "2i", 0.0861, 0.1614, 0.9025], ["S", "2i", 0.1476, 0.1975, 0.5368], ["S", "2i", 0.2034, 0.4485, 0.0932], ["S", "2i", 0.2694, 0.5023, 0.7226], ["S", "2i", 0.4491, 0.909, 0.259]], "relaxed_in": "r²SCAN+rVV10", "starting_structure": "a calculated one from the Materials Project"}, "values": {"neel_temperature_K": null, "mean_field_temperature_K": null, "curie_weiss_temperature_K": -1290, "model_keeps_the_order": true, "magnon_bandwidth_meV": null, "mean_spins_with_what_they_induce_μB": {"Fe1": 4.3, "Fe2": 4.61}, "chief_couplings": [{"pair": "Fe1–Fe1", "distance_Å": 2.79, "neighbours": 1, "spins": "opposed", "J_meV": -215.8}, {"pair": "Fe1–Fe2", "distance_Å": 2.86, "neighbours": 1, "spins": "opposed", "J_meV": -207.5}, {"pair": "Fe1–Fe2", "distance_Å": 5.65, "neighbours": 1, "spins": "parallel", "J_meV": -7.8}, {"pair": "Fe1–Fe2", "distance_Å": 6.86, "neighbours": 1, "spins": "parallel", "J_meV": -4.0}, {"pair": "Fe2–Fe2", "distance_Å": 6.69, "neighbours": 1, "spins": "opposed", "J_meV": -3.4}, {"pair": "Fe2–Fe2", "distance_Å": 6.97, "neighbours": 1, "spins": "opposed", "J_meV": -3.9}]}, "ground_state": {"method": "r²SCAN+rVV10", "program": "dft", "energy_above_hull_meV_per_atom": 0, "magnetic_order": "antiferromagnetic"}, "notes_on_the_results": {"notes": ["In this calculation it is an insulator. The moments on S2 (0.16 μB) and S5 (0.16 μB) count as induced, and not as spins.", "All of one atom's couplings add up to: Fe1 +418, Fe2 +207 meV. In such a sum each counts as positive where it favours this order. The model fades them out between 7 and 14 Å, and each sum is of the faded ones, though the chief couplings are given whole. In the model, parallel spins lie 327 meV per spin above this order, with the structure held.", "In the model this order is stable against every small turn, so no spiral, canting or other order lies lower.", "In a classical Monte Carlo (UppASD) it is disordered even at a twenty-fifth of the 1310 K of mean field, so no ordering temperature or magnons are given. Its couplings of over a twentieth of the strongest join the spins only into small groups."]}, "run_times": {"this_property": ["r²SCAN single point (22 atoms, 32 k-points, spin-polarised, light settings): 29 s on 16 vCPUs (AMD EPYC).", "r²SCAN single point with exchange couplings (22 atoms, 32 k-points, spin-polarised): 4.8 min on 32 vCPUs (AMD EPYC).", "UppASD, classical Heisenberg Monte Carlo temperature scan with the model's ground state and spin waves (4 spins and 151 couplings per cell, supercells of some thousands of spins): 9 s on 16 vCPUs (AMD EPYC).", "Together these used 2.7 vCPU-hours."]}}